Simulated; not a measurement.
{"property": "adsorption energy", "adsorbate": "Mo(CO)6", "adsorbate_name": "hexacarbonylmolybdenum", "adsorbate_formula": "C6MoO6", "surface": "a free monolayer of h-BN", "series": ["Adsorption of compounds of Mo on a free monolayer of h-BN, changing the ligands", "Adsorption of Mo(CO)6 on layered materials, changing the material"], "definition": "The energy of the slab with one adsorbate, less those of the relaxed clean slab and the free adsorbate, so that a negative one means binding. It has no zero-point, thermal or spin–orbit term.", "method": "Plane-wave PAW DFT, with a dipole correction and Gaussian smearing of 0.01 eV, extrapolated to none. r²SCAN+rVV10 relaxed the slabs at a cutoff of 570 eV with the Γ point. rev-vdW-DF2, RPBE-D3, HSE06-D3 and ωB97M-V are self-consistent single points on those structures, at 510 eV (570 for ωB97M-V). D3 is the dftd3 library's, with zero damping for RPBE and Becke–Johnson damping for HSE06. The free adsorbate is in a box, at Γ, relaxed from a conformer that the learned potential OrbMol chose. The DFT code's cutoffs are the middle of a smooth edge, and its single points have its search for lower electronic states. The slab's runs have no spin, and that with the adsorbate was tested for a magnetic state.", "slab": "The sheet has the bulk crystal's lattice, and one atom is held so that it can't drift. Its cell has 25 B and 25 N, and one adsorbate on one side, which is 0.74 per nm².", "search": "The learned potential PET-MAD with D3 and another learned potential proposed poses from 240 starts and 52 further moves. DFT took a few steps in 10 trials, and went on to relax 4. The search was for the whole molecule, and didn't look for its reactions, whose products may lie much lower. Starts were put in contact, so a barrier may lie between the gas and a structure here.", "known_errors": "Against 9 measured energies of hydrocarbons, N₂ and CO on graphite or graphene, r²SCAN+rVV10 passed our check. It missed them by 0.01 eV on average (3% of their mean), and changes between like cases by 0.02 eV (7%). The other methods' errors in the energies were 6% in rev-vdW-DF2 and 6% in RPBE-D3. None of those adsorbates had Mo, so this case counts as unchecked. In 76 adsorptions of molecules on silicon and, less often, its oxide and nitride, mostly weak ones, the mean differences from our values corrected to CCSD(T) were 8% (0.05 eV) for r²SCAN+rVV10, 10% for rev-vdW-DF2, 12% for ωB97M-V, 15% for RPBE-D3 and 17% for HSE06-D3. In 70 random cases, two searches that were at least as thorough as this one differed by over 0.05 eV in five (by up to 1.2 eV, or about 50%), and in a sixth only one of them found a minimum with the molecule whole. So a lower structure is missed in a few per cent or more. In 25 cases, 1.3 to 2 times the area moved the energy by 0.02 eV on average (1%), and 0.19 at most. In 27 cases on nine crystalline faces, a slab half as thick again moved it by 0.01 eV on average (1%) and 0.08 at most, but on rutile TiO₂(110) the thickness moved it by up to 0.3 eV (12%).", "adsorption_energy_eV": {"r²SCAN+rVV10": -0.38, "rev-vdW-DF2": -0.33, "RPBE-D3": -0.35, "HSE06-D3": -0.43, "ωB97M-V": -0.43}, "agreement": "The 5 functionals agree on the sign. They span 0.10 eV, or 26% of r²SCAN+rVV10's value.", "in_r²SCAN+rVV10": {"geometry": {"about": "A bond here is a distance within 0.4 Å of the sum of two covalent radii, or 0.3 Å with H.", "binding": "No atom of it is within bonding distance of the surface, and it has no ordinary hydrogen bond.", "pair_that_comes_nearest_to_a_bond_ang": {"adsorbate O to surface B": 3.22}, "height_of_its_lowest_O_over_the_outermost_B_and_N_ang": 2.98, "largest_move_in_the_slab_but_for_H_ang": {"N": 0.02}, "shortest_distance_to_its_periodic_images_ang": 8.03}, "parts_of_the_energy_eV": {"straining_the_slab": 0.0, "straining_the_adsorbate": 0.01, "joining_the_two_in_those_shapes": -0.39}, "rVV10's_term_within_the_whole_eV": -0.29, "bader_charges_e": {"net_on_the_adsorbate's_atoms": -0.02}, "dipole_of_the_free_adsorbate_debye": 0.0, "shift_of_the_vacuum_level_on_adsorption_eV": 0.0, "structure": {"about": "In Å, from the slab's nearest atom, with z along the outward normal.", "cell_ang": [[12.503, 0.0, 0.0], [-6.251, 10.828, 0.0], [0.0, 0.0, 21.0]], "adsorbate": ["Mo 3.69 0.69 4.72", "C 1.98 0.67 3.57", "O 1.00 0.66 2.99", "C 2.83 2.12 5.91", "O 2.35 2.92 6.57", "C 4.53 2.19 3.58", "O 5.01 3.04 3.00", "C 2.87 -0.77 5.90", "O 2.41 -1.58 6.56", "C 4.58 -0.77 3.58", "O 5.09 -1.61 2.99", "C 5.35 0.71 5.92", "O 6.27 0.72 6.59"], "nearest_atoms_of_the_slab": ["B 0.00 0.00 0.00", "B 6.25 -2.17 0.00", "B 5.00 4.33 0.01", "N 0.00 1.44 -0.01", "N 5.00 -2.89 -0.01", "N 6.25 3.61 0.00", "N 3.75 3.61 0.00", "N 1.25 -0.72 0.00", "B 3.75 -2.17 0.00", "N 6.25 -0.72 0.00", "B 1.25 2.17 0.00", "B 6.25 2.17 0.01", "B 3.75 2.17 0.00", "N 5.00 1.44 0.01", "N 3.75 -0.72 0.00", "B 5.00 0.00 0.00", "B 2.50 0.00 0.00", "N 2.50 1.44 0.01"]}}, "orbital_levels_from_the_vacuum_eV": {"about": "A thin slab's edges differ from a thick crystal's, and may be those of either face. An empty level within 1.2 eV of the vacuum is left out.", "r²SCAN+rVV10": {"clean_slab_over_the_whole_zone": {"highest_filled": -6.03}, "free_adsorbate": {"highest_filled": -6.56, "lowest_empty": -2.65}, "clean_slab_on_the_mesh": {"highest_filled": -6.44}, "with_the_adsorbate_on_the_mesh": {"highest_filled": -6.44, "lowest_empty": -2.71, "shares_of_those_on_the_adsorbate": [0.05, 1.0]}}, "HSE06": {"clean_slab_over_the_whole_zone": {"highest_filled": -6.57}, "free_adsorbate": {"highest_filled": -6.91, "lowest_empty": -2.27}, "clean_slab_on_the_mesh": {"highest_filled": -7.0}, "with_the_adsorbate_on_the_mesh": {"highest_filled": -6.88, "lowest_empty": -2.31, "shares_of_those_on_the_adsorbate": [0.96, 1.0]}}}, "runs_below": "They are those on the slab with its adsorbate, and any that ran out of memory. The references' had like inputs, and are left out with their warnings. The first steps were stopped after six on purpose, which the DFT code can call a failure.", "run_times": ["relaxations with a learned potential, and not DFT (63 atoms): 54 s on one shared H100.", "search for poses with the learned potential PET-MAD-S 1.6.0 and D3 (63 atoms): 964 s on 16 vCPUs (AMD EPYC).", "r²SCAN+rVV10 first steps from several poses in the DFT code, 3 runs (63 atoms): 208 to 518 s each on 8 vCPUs (Intel Xeon).", "r²SCAN+rVV10 relaxation, 3 runs (63 atoms): 22 to 46 s each on 8 vCPUs (AMD EPYC, Intel Xeon).", "r²SCAN+rVV10 single point, 2 runs (63 atoms): 116 to 165 s each on 8 vCPUs (Intel Xeon).", "rev-vdW-DF2 and RPBE single points (63 atoms): 30 s on 8 vCPUs (Intel Xeon).", "HSE06 single point (63 atoms): 150 s on 8 vCPUs (Intel Xeon).", "ωB97M-V single point (63 atoms): 831 s on 8 vCPUs (Intel Xeon)."]}